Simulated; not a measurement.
{"formula": "NiGaAlO4", "space_group": "Imma", "property": "relaxed structure and formation energy", "method": {"name": "r²SCAN+U (U = 2.4 eV on Ni)", "program": "dft", "known_error": "On oxides and halides with a U in our tests, it missed measured formation enthalpies by 0.03 eV per atom and volumes by 1% on average. Its competing phases and elements may have used one too. Put on one zero, their energies agreed within 0.13 meV per atom in nine of ten, but about one magnetic run in fifty ended in another state."}, "notes": ["A learned potential took the relaxation's first steps, and DFT finished it. No distortion of lower symmetry was looked for, except any that an order of spins or orbitals brings, so the crystal may be unstable against one.", "The hull is built from a list of measured and predicted phases of these elements, in the same method. Most of those were relaxed by a learned potential and then loosely by DFT, which in a few left the potential's cell as it was.", "The energies of the metals with a U, and of O₂, F₂ and Cl₂, each have a shift that is fitted to measured formation enthalpies.", "A label such as O1 counts that element's sites, in the structure's order.", "The formation energy is relative to Ni's fitted energy, α-Ga, fcc Al and O₂'s fitted energy.", "Our list of phases has no other structure of this formula, so none was compared.", "Its gap is called direct or indirect in the zone of the magnetic cell, which is twice as large as the crystal's primitive cell and folds its bands.", "In our tests on oxides of divalent Mn or Ni, the gap in r²SCAN with a U was mostly too narrow, by up to 1.8 eV.", "r²SCAN+U can choose the wrong magnetic order, or give one to a crystal that really has none."], "values": {"formation_energy_eV_per_atom": -2.381, "energy_above_hull_meV_per_atom": 0, "band_gap_eV": 2.73, "gap_is_direct": true, "least_direct_gap_eV": 2.73, "density_g_per_cm3": 5.39, "volume_Å3_per_atom": 9.66, "magnetic_order": "antiferromagnetic", "kind_of_order_is_decided_in_this_method": true, "net_moment_μB_per_formula_unit": 0.0, "dimensions_of_bonding": 3, "is_polar": false, "nearest_neighbours_Å": {"Ga–O": 1.85, "Al–O": 1.88, "Ni–O": 2.02}, "neighbours": {"Ni": "6 O (4 at 2.02 and 2 at 2.06 Å) [NiO₆ octahedron, angles 83 to 97°]", "Ga": "4 O (2 at 1.85 and 2 at 1.89 Å) [GaO₄ tetrahedron]", "Al": "6 O (2 at 1.88 and 4 at 1.95 Å) [AlO₆ octahedron, angles 84 to 96°]", "O1": "1 Ga at 1.85 Å, 1 Al at 1.88 Å and 2 Ni at 2.02 Å", "O2": "1 Ga at 1.89 Å, 2 Al at 1.95 Å and 1 Ni at 2.06 Å"}, "shortest_distances_of_other_pairs_Å": {"Ni–Ni": 2.85, "Ni–Al": 2.88, "Al–Al": 2.9, "Ga–Al": 3.33, "Ni–Ga": 3.37, "Ga–Ga": 3.43}, "lowest_mixture_of_other_formulas": [{"formula": "NiAl2O4", "space_group": "P4_122", "share_of_atoms": 0.5, "formation_energy_eV_per_atom": -2.794, "structure_is_from": "OQMD"}, {"formula": "NiGa2O4", "space_group": "P4_122", "share_of_atoms": 0.5, "formation_energy_eV_per_atom": -1.951, "structure_is_from": "OQMD"}], "energy_above_that_mixture_meV_per_atom": -9}, "structure": {"cell": {"a": 5.703, "b": 5.795, "c": 8.182}, "sites": [["Ni", "4c", 0.25, 0.25, 0.25], ["Ga", "4e", 0, 0.25, 0.6332], ["Al", "4a", 0, 0, 0], ["O", "8h", 0, 0.0043, 0.23], ["O", "8i", 0.2283, 0.25, 0.9989]], "relaxed_in": "r²SCAN+U (U = 2.4 eV on Ni)", "before_relaxation": {"source": "a calculated one, made by putting other elements into a structure from the Materials Project or the Crystallography Open Database and relaxing it with the learned potential PET-OMat", "space_group": "Imma", "cell": {"a": 5.786, "b": 5.865, "c": 8.218}, "sites": [["Ni", "4c", 0.25, 0.25, 0.25], ["Ga", "4e", 0, 0.25, 0.6333], ["Al", "4a", 0, 0, 0], ["O", "8h", 0, 0.0066, 0.2307], ["O", "8i", 0.2266, 0.25, 0.9986]]}}, "notes_on_the_results": {"notes": ["Through its 6 O, Ni shares edges with 2 Ni and 4 Al, and corners with 6 Ga. Through its 4 O, Ga shares corners with 6 Ni and 6 Al. Through its 6 O, Al shares edges with 4 Ni and 2 Al, and corners with 6 Ga.", "Occupations of the d shells' natural orbitals, out of 1 for each spin, with U = 2.4 eV on Ni: Ni, majority 1.00 × 4, 0.99 and minority 1.00 × 2, 0.99, 0.16, 0.15."]}, "run_times": {"relaxation_and_ground_state": ["The learned potential PET-OMat, first guess at the structure, which DFT may not use (14 atoms): 10 s on 4 vCPUs (AMD EPYC).", "r²SCAN+U single point, 12 runs: from 9 s (14 atoms, 48 k-points, light settings) to 26 s (28 atoms, 32 k-points, spin-polarised, light settings) on 4 vCPUs (AMD EPYC), summing to 3.0 min.", "r²SCAN+U single point, 2 runs (spin-polarised): 10 s (14 atoms, 300 k-points) and 20 s (28 atoms, 150 k-points) on 16 vCPUs (AMD EPYC).", "r²SCAN+U relaxation (14 atoms, 4×4×4 k-mesh, spin-polarised, 5 steps): 13 s on 16 vCPUs (AMD EPYC).", "r²SCAN+U single point with band energies, 2 runs (28 atoms, 150 k-points, spin-polarised): 17 s (bands at 4 k-points) and 34 s (bands at 72 k-points) on 16 vCPUs (AMD EPYC).", "Together these used 38 vCPU-minutes."]}}